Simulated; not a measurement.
{"formula": "NdMgNi4", "space_group": "F-43m", "property": "plasma frequency and Fermi velocity", "method": {"name": "r²SCAN", "program": "Our DFT code and BoltzTraP2 26.3.1", "known_error": "In our tests on 28 metals, its plasma frequencies missed the measured ones by 13% in the median and were mostly too high, most of all in the magnets Fe and FeSn, at 1.7 and 2.6 times the measured."}, "notes": ["BoltzTraP2 interpolated the bands from 84 irreducible k-points. The sums over the Fermi surface are at 300 K, without spin–orbit coupling. The plasma frequency is Drude's, unscreened. All electrons are taken to have one mean free path λ, which isn't calculated. Correlations that make electrons heavier are left out.", "These are the figures of the magnetic order that is given, and can change much with that order.", "The remaining notes are on the crystal's structure and ground state.", "Nd is calculated as trivalent, with its 4f electrons held in the core, so their moment and levels are left out. Its PAW file is pslibrary's, regenerated with an added f projector that was set by agreement with VASP."], "caution": "The crystal's structure or ground state is in some doubt; see the notes after the results.", "values": {"plasma_frequency_eV": 3.38, "rms_fermi_velocity_1e5_m_per_s": 3.5, "resistivity_times_mean_free_path_1e-16_ohm_m2": 16.0, "spin_polarisation_of_current_percent": -31}, "structure": {"cell": {"a": 7.031}, "sites": [["Nd", "4a", 0, 0, 0], ["Mg", "4c", 0.25, 0.25, 0.25], ["Ni", "16e", 0.6232, 0.6232, 0.6232]], "relaxed_in": "r²SCAN", "starting_structure": "a calculated one from the Materials Project"}, "ground_state": {"method": "r²SCAN", "program": "our DFT code", "energy_above_hull_meV_per_atom": 0, "magnetic_order_without_4f_moments": "ferromagnetic", "kind_of_order_is_decided_in_this_method": false}, "notes_on_the_results": {"notes": ["The mean plasma frequency is 1.99 eV for the majority spin and 2.74 eV for the minority spin, which add in squares. In these sums the two spins have 0.13 and 0.39 states per eV and atom, with root-mean-square velocities of 4.18 and 3.26 × 10⁵ m/s. With one relaxation time, the current's spin polarisation is 31%, in favour of the minority spin.", "The remaining notes are on the crystal's structure and ground state.", "The magnetic order is undecided, since the lowest states are too close to rank with confidence. DFT often gives a metal weak moments, outside its 4f shells, that the real one lacks, so this one's may not be real."]}, "run_times": {"this_property": ["Our DFT code, r²SCAN single point with band energies, 2 runs (6 atoms, 1,024 k-points, spin-polarised): 18 s (bands at 45 k-points) and 26 s (bands at 84 k-points) on 4 vCPUs (AMD EPYC).", "Our DFT code, r²SCAN single point with band energies (6 atoms, 1,024 k-points, bands at 320 k-points, spin-polarised): 25 s on 16 vCPUs (AMD EPYC).", "BoltzTraP2, band interpolation and Boltzmann transport, 2 runs (6 atoms, 13 bands): 7 s (45 irreducible k-points) and 8 s (84 irreducible k-points) on 4 vCPUs (AMD EPYC).", "Together these used 11 vCPU-minutes."]}}